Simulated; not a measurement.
{"formula": "MgHfAu2", "space_group": "Fm-3m", "property": "Bader charges", "method": {"name": "r²SCAN, with Bader's analysis of the density", "program": "our DFT code", "known_error": "In our tests on over 100 crystals, our DFT code's and VASP's mean charges of an element differed by 0.01 e in the median, and by about 0.3 e at most, in perchlorates, where our DFT code's match a calculation with all the electrons."}, "notes": ["A Bader charge is not an oxidation state: in a salt it's usually smaller, and in an alloy it also counts how the atoms share the space.", "Our own script averages the atoms' charges, and gives any maximum of the density on a bond between two like atoms of a non-metal or metalloid to those atoms.", "Electrons between the atoms, as in an electride, count as an atom's unless the density has a maximum there.", "The values leave out spin–orbit coupling."], "structure": {"cell": {"a": 6.649}, "sites": [["Mg", "4a", 0, 0, 0], ["Hf", "4b", 0.5, 0.5, 0.5], ["Au", "8c", 0.25, 0.25, 0.25]], "relaxed_in": "r²SCAN", "starting_structure": "a calculated one from the Alexandria database"}, "values": {"mean_charges_e": {"Mg": 1.61, "Hf": 1.79, "Au": -1.7}, "mean_basin_volumes_Å3": {"Mg": 5.7, "Hf": 13.8, "Au": 27.0}}, "ground_state": {"method": "r²SCAN", "program": "our DFT code", "energy_above_hull_meV_per_atom": 2, "magnetic_order": "none"}, "run_times": {"this_property": ["Our DFT code, r²SCAN single point with Bader charges (4 atoms, 14×14×14 k-mesh): 11 s on 4 vCPUs (AMD EPYC)."]}}